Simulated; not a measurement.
{"formula": "Pd2ZrIn", "space_group": "Fm-3m", "property": "relaxed structure and ground state", "method": {"name": "vdW-DF2", "program": "VASP 6.6.1", "in_general": "The crystal is relaxed with density functional theory in VASP, a plane-wave PAW code, using vdW-DF2, a nonlocal van der Waals functional, with spin. DFT starts from a learned potential's guess (PET-MAD or PET-OMat) where that lies near the starting structure, and from the starting structure too where the guess goes far. A few collinear magnetic orders are tried wherever a moment survives, and the relaxation keeps the starting symmetry unless such an order lowers it. All this is at 0 K, for perfectly ordered crystals, without zero-point energy, spin–orbit coupling or a Hubbard U. VASP gives the energies, forces and stresses, and our own optimiser moves the atoms and the cell, with the stress corrected for the finite cutoff."}, "values": {"volume_Å3_per_atom": 19.72, "density_g_per_cm3": 8.82, "formation_energy_eV_per_atom": -0.587, "band_gap_eV": 0.0, "magnetic_order": "none"}, "structure": {"cell": {"a": 6.807}, "sites": [["Pd", "8c", 0.25, 0.25, 0.25], ["Zr", "4a", 0, 0, 0], ["In", "4b", 0.5, 0.5, 0.5]], "relaxed_in": "vdW-DF2", "starting_structure": "a calculated one from the Materials Cloud three-dimensional crystals database, as copied in the data set Massive Atomic Diversity", "before_relaxation": {"space_group": "Fm-3m", "cell": {"a": 6.531}, "sites": [["Pd", "8c", 0.25, 0.25, 0.25], ["Zr", "4a", 0, 0, 0], ["In", "4b", 0.5, 0.5, 0.5]]}}, "notes_on_the_results": {"notes": ["Relaxed Pd₂ZrIn: space group Fm-3m, 4 atoms in the primitive cell, 19.72 Å³ per atom, 8.82 g/cm³", "Neighbours: Pd has 4 Zr at 2.95 Å, 4 In at 2.95 Å and 6 Pd at 3.40 Å. Zr has 8 Pd at 2.95 Å and 6 In at 3.40 Å. In has 8 Pd at 2.95 Å and 6 Zr at 3.40 Å.", "Formation energy: −0.587 eV per atom, from fcc Pd (space group Fm-3m, ferromagnetic in vdW-DF2, unlike the real metal), hcp Zr (space group P6_3/mmc) and tetragonal In (space group I4/mmm).", "Magnetism: no moments. No lower state came from starting with parallel or opposed spins.", "Band gap (vdW-DF2): none, so it is a metal. The density of states at the Fermi level, averaged over about 0.1 eV, is 0.80 per eV per atom."]}, "run_times": {"this_calculation": ["VASP, vdW-DF2 single point, 10 runs (light settings): from 23 s (4 atoms, 432 k-points) to 3.1 min (8 atoms, 256 k-points, spin-polarised) on 16 vCPUs, summing to 12 min.", "The learned potential PET-OMat, finite-difference Hessian to precondition DFT's relaxation, 2 runs (4 atoms): 7 to 8 s each on 4 vCPUs (Intel Xeon).", "VASP, vdW-DF2 relaxation, 2 runs (4 atoms, 3 steps): 74 s (7×7×7 k-mesh) and 2.3 min (11×11×11 k-mesh) on 16 vCPUs (Intel Xeon).", "VASP, vdW-DF2 single point with band energies (4 atoms, 8×8×8 k-mesh, bands at 68 k-points): 61 s on 16 vCPUs (AMD EPYC).", "Together these used 4.5 vCPU-hours."]}}